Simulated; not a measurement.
{"formula": "LaAgAuIn", "space_group": "F-43m", "property": "optical response and colour of a metal", "method": {"name": "r²SCAN", "program": "dft", "known_error": "In our tests on 21 metals, its reflectance near 633 nm missed the measured one by 4 percentage points in the median, but by 19 to 28 in copper, TiN and AuAl₂, and in an earlier test by 38 in VN."}, "notes": ["The spectrum is that of independent particles, without local fields or spin–orbit coupling. The free electrons' damping isn't calculated, but taken as 0.1 eV. The transitions between bands are smeared by 0.1 eV, and their lifetimes, which would smooth peaks and dips, are left out.", "A reflectance is a flat surface's at normal incidence, and the colour is that of its mirror reflection in daylight. They and ε are means over polarisations. The film is free-standing and has that mean ε, and the sunlight is AM1.5G. The sphere is far smaller than the wavelength, and a value for a range is a mean over photon energy. The dip is the lowest clear local minimum from 390 to 750 nm, and its place is only rough.", "r²SCAN puts the filled d bands of Ag and Au too high, so any transitions from them begin too low, in a true metal by some tenths of an eV. r²SCAN misplaces the f levels of La, so the transitions from or to them are unreliable.", "The lowest plasmon is taken as the first energy at which ε₁ rises through zero with an ε₂ under 2, or under 5 if that zero is sharp. The strongest peak of energy loss can lie far higher. Over 8 eV ε₁ often grazes zero, so the plasmon can be many eV wide, and another zero could have counted. Its energy hasn't been tested against measurement."], "values": {"unscreened_plasma_energy_of_free_electrons_eV": 4.48, "lowest_plasmon_eV": 11.82, "interband_onset_eV": null, "reflectance_percent": {"450 nm": 31, "550 nm": 62, "633 nm": 68, "650 nm": 70}, "permittivity_at_633_nm": {"ε1": -10, "ε2": 10}, "dip_in_reflectance": {"wavelength_nm": 450, "reflectance_percent": 31}, "interband_ε2": {"0.5 eV": 55, "0.75 eV": 75, "1 eV": 52, "1.25 eV": 38, "1.5 eV": 26, "2 eV": 9.9, "3 eV": 8.8, "5 eV": 6.9}, "plasmonic_quality_−ε1/ε2_at_633_nm": 0.99, "colour_CIELAB": {"L*": 82, "a*": -1, "b*": 29, "C*": 29}, "sunlight_absorbed_by_an_opaque_piece_percent": 35, "daylight_through_a_10_nm_film_percent": 45, "absorption_of_a_small_sphere_in_water_um2_per_um3": {"400 to 700 nm": 27, "700 to 1350 nm": 3.5}, "mean_interband_ε2_from_800_to_2500_nm": 52}, "structure": {"cell": {"a": 7.192}, "sites": [["La", "4a", 0, 0, 0], ["Ag", "4c", 0.25, 0.25, 0.25], ["Au", "4d", 0.75, 0.75, 0.75], ["In", "4b", 0.5, 0.5, 0.5]], "relaxed_in": "r²SCAN", "starting_structure": "a calculated one from the Open Quantum Materials Database"}, "ground_state": {"method": "r²SCAN", "program": "dft", "energy_above_hull_meV_per_atom": 61, "magnetic_order": "none"}, "notes_on_the_results": {"notes": ["The mean ε₁ first rises through zero at 0.50 eV, but with an ε₂ of 70 that is too damped to count as a plasmon. The lowest zero that is sharp, or has little loss, is the plasmon at 11.82 eV.", "Up to 8 eV, the mean ε₂ of the transitions between bands has local peaks of 80 at 0.7 eV, 11 at 3.4 eV and 5.2 at 7.5 eV. It is already over 1 at 0.3 eV, the lowest energy that is looked at, so no onset is given. A clear window, in which it stays under 1 just above the plasmon, is looked for only where the plasmon lies under 5 eV.", "Between 0.5 and 5 eV, a small sphere of it in water absorbs with its most prominent peak at 2.45 eV, where its cross-section for each volume is 47 μm² per μm³ and ε is −2.9 + 5.5i. By 5 eV that cross-section has risen further, to 72. The sphere's plasmon needs ε₁ near −3.5 and a small ε₂."]}, "run_times": {"this_property": ["r²SCAN single point with independent-particle optics (4 atoms, 9×9×9 k-mesh, 71 bands, k·p interpolation between the k-points): 29 s on 4 vCPUs (AMD EPYC)."]}}